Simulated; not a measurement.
{"formula": "NiRhF6", "space_group": "P312", "property": "effective masses", "method": {"name": "r²SCAN+U without spin–orbit coupling or phonons, as the bare bands' conductivity masses, averaged over each edge's carriers at 300 K", "program": "The DFT code and BoltzTraP2 26.3.1"}, "notes": ["A carrier's mass is the harmonic mean over directions.", "The distance to the next band is the least at one k-point, among the states within 0.1 eV of the edge.", "A density-of-states mass is that of one band with both spins which would hold as many carriers.", "The moments are held in their order, which a real crystal may have lost at 300 K. Another order, even of nearly the same energy, can halve or double a heavy mass.", "Values are capped at 50 mₑ. A heavier mass is only rough, and the interpolation's noise can make it far too light.", "These masses can depend strongly on the U, and with the same U two codes differed by a quarter in one of our tests. Real carriers in such a crystal may hop as small polarons, which are left out.", "The remaining notes are on the crystal's structure and ground state.", "r²SCAN+U can choose the wrong magnetic order, or give one to a crystal that really has none."], "caution": "Some of these results are doubtful; see the notes after them.", "structure": {"cell": {"a": 4.813, "c": 4.571}, "sites": [["Ni", "1a", 0, 0, 0], ["Rh", "1d", "1/3", "2/3", 0.5], ["F", "6l", 0.0095, 0.3442, 0.2526]], "relaxed_in": "r²SCAN+U (U = 2.4 eV on Ni)", "starting_structure": "a calculated one from the Alexandria database"}, "values": {"electron_mass_mₑ": 13, "electron_masses_by_direction_mₑ": {"in the ab plane": "over 50", "along c": 4.8}, "electron_density_of_states_mass_mₑ": 15, "effective_density_of_conduction_states_at_300_K_per_cm3": 1.5e+21, "conduction_bottom_at": "M", "distance_to_the_next_conduction_band_of_its_spin_eV": 2.11, "distance_to_the_conduction_bottom_of_the_other_spin_eV": 1.98, "hole_mass_mₑ": 7.2, "hole_masses_by_direction_mₑ": {"in the ab plane": 9.7, "along c": 4.8}, "hole_density_of_states_mass_mₑ": 8.1, "effective_density_of_valence_states_at_300_K_per_cm3": 5.7e+20, "valence_top_at": "M", "distance_to_the_next_valence_band_of_its_spin_eV": 0.0, "distance_to_the_valence_top_of_the_other_spin_eV": 0.17}, "ground_state": {"method": "r²SCAN+U", "program": "dft", "energy_above_hull_meV_per_atom": 15, "magnetic_order": "ferromagnetic"}, "notes_on_the_results": {"notes": ["Electrons, whose edge lies at M: 100 mₑ in the ab plane and 4.83 along c, with a harmonic mean of 13.3. Their density-of-states mass, that of one band with both spins which would hold as many carriers as all their valleys do, is 15.4 mₑ. At the edge's own wavevector, the next band of its spin lies 2.23 eV higher. Among the states within 0.1 eV of the edge, that vertical distance falls to about 2.11 eV. The other spin's edge lies about 1.98 eV higher.", "HSE06 puts the valence top at A, so the holes' masses may differ from these.", "The gap of these bands, 0.35 eV, is well under HSE06's, 1.97, but HSE06 can overstate the gaps of such compounds, so either may be the nearer.", "The real crystal may be a metal, without these band edges.", "The remaining notes are on the crystal's structure and ground state.", "The crystal lies 15 meV per atom above another structure of this formula, one from the Materials Project in space group R-3.", "The crystal has moments on Rh, which has no U, and in our tests on such compounds the gap in r²SCAN+U was typically a third of HSE06's.", "The ground state leaves out spin–orbit coupling, which is strong on Rh, and can change or remove the moments, and with them the order and any gap."], "on_the_method": {"known_error": "We have no test on magnets or on bands as narrow as its electrons' and holes', whose masses depend strongly on the functional and the U, and whose real carriers often hop as small polarons."}}, "run_times": {"this_property": ["r²SCAN+U single point with band energies, 4 runs (8 atoms, 8×8×8 k-mesh, spin-polarised): from 12 s (bands at 88 k-points) to 21 s (bands at 320 k-points) on 16 vCPUs (AMD EPYC), summing to 62 s.", "BoltzTraP2, band interpolation and Boltzmann transport (8 atoms, 5 bands, 295 irreducible k-points): 6 s on 4 vCPUs (AMD EPYC).", "Together these used 17 vCPU-minutes."]}}